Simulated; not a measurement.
{"formula": "Ca3Fe2N4", "space_group": "Imm2", "property": "phonon spectrum", "method": {"name": "harmonic phonons by finite displacements in r²SCAN", "program": "The DFT code for the forces and phonopy 4.13 for the dynamical matrices, with our own scripts for the force constants, their interpolation and the sums", "known_error": "In our tests of r²SCAN on magnetic insulators, mostly with a U, the highest optical frequency at Γ, without any longitudinal shift, was typically 1% from the measured one and at worst 35% (17 crystals), and the entropy, which lacks the spins' part, up to 22% too low (4). Those tests had phonopy's usual interpolation, and not this one, which hasn't been tested against measurement. It's least sure for the softest sound waves, which it can make too stiff or too soft, and so for the displacements, above all in layers, chains or molecules."}, "notes": ["The force constants are from frozen waves at 6 distinct wavevectors, on a superlattice that is at least 9 Å across.", "Its magnetic state has less symmetry than its space group, as has any distortion that comes with it, which can split modes, and where it makes two kinds of one named point, the softer is listed.", "The LO–TO splitting is from Born charges and ε∞ found by perturbation theory with PBEsol+U, on the crystal as relaxed in PBEsol+U, with a U of 3.5 eV on Fe, so the longitudinal modes and the highest frequency are less sure than the rest.", "The optical frequencies at Γ are without the shift of the longitudinal modes.", "On a superlattice under 10 Å across the displacements may be off by 5% or more, since it has few of the long waves on which they rest.", "The sums over the modes are given whether or not the crystal survives to each temperature, and leave out anharmonicity, thermal expansion and the spins' part.", "An instability between the calculated wavevectors could be missed, as could a weak one to a uniform strain.", "The Debye temperature is that of a Debye spectrum with the same mean frequency, and can lie far from the usual one, which rests on the sound waves.", "Wavevectors q are in the reciprocal axes of the conventional cell. After ≡ comes the shortest equivalent one.", "The remaining notes are on the crystal's structure and ground state.", "r²SCAN can choose the wrong magnetic order, or give one to a crystal that really has none."], "caution": "The crystal's structure or ground state is in some doubt; see the notes after the results.", "values": {"has_imaginary_modes": false, "highest_frequency_cm-1": 869, "optical_frequencies_at_gamma_cm-1": [99, 108, 135, 172, 200, 203, 209, 211, 219, 242, 246, 262, 266, 332, 332, 334, 345, 400, 520, 614, 722, 771, 791, 815], "highest_longitudinal_frequency_at_gamma_cm-1": 850, "frequencies_at_zone_boundary_cm-1": {"q = (1/2, 1/2, 0)": [53, 78, 110, 140, 159, 170, 177, 183, 191, 216, 224, 231, 234, 253, 265, 282, 301, 343, 344, 376, 418, 524, 617, 720, 771, 806, 818], "q = (0, 1/2, 1/2)": [65, 66, 93, 135, 154, 165, 167, 175, 181, 205, 228, 234, 243, 248, 260, 281, 329, 332, 333, 358, 401, 517, 620, 719, 777, 815, 832], "q = (1/2, 0, 1/2)": [73, 96, 108, 147, 160, 173, 173, 185, 200, 208, 213, 235, 251, 272, 277, 282, 288, 343, 357, 362, 413, 519, 621, 712, 786, 786, 827], "q = (0, 0, 1) ≡ (0, 1, 0)": [92, 94, 111, 120, 126, 137, 145, 175, 176, 199, 205, 216, 233, 247, 274, 285, 311, 328, 332, 349, 406, 522, 620, 725, 778, 786, 869]}, "dispersion_cm-1": {"(ζ, 0, 0)": {"ζ = 0": [0, 0, 0, 99, 122, 135, 172, 200, 203, 211, 212, 219, 242, 246, 266, 274, 332, 334, 345, 357, 436, 520, 614, 722, 771, 791, 815], "ζ = 1/2*": [62, 86, 103, 122, 165, 167, 172, 181, 196, 212, 222, 228, 230, 265, 277, 285, 299, 341, 350, 367, 423, 524, 617, 720, 772, 787, 830], "ζ = 1": [92, 94, 111, 120, 126, 137, 145, 175, 176, 199, 205, 216, 233, 247, 274, 285, 311, 328, 332, 349, 406, 522, 620, 725, 778, 786, 869]}, "(0, ζ, 0)": {"ζ = 0": [0, 0, 0, 99, 108, 135, 177, 200, 203, 209, 219, 224, 242, 246, 262, 288, 332, 334, 335, 345, 400, 525, 618, 722, 771, 815, 850], "ζ = 1/2*": [52, 54, 93, 99, 130, 155, 165, 181, 186, 203, 209, 228, 233, 252, 259, 277, 326, 330, 334, 352, 403, 524, 619, 724, 774, 801, 860], "ζ = 1": [92, 94, 111, 120, 126, 137, 145, 175, 176, 199, 205, 216, 233, 247, 274, 285, 311, 328, 332, 349, 406, 522, 620, 725, 778, 786, 869]}, "(0, 0, ζ)": {"ζ = 0": [0, 0, 0, 104, 108, 135, 172, 203, 209, 209, 211, 219, 245, 262, 266, 316, 332, 332, 334, 349, 400, 520, 614, 739, 786, 791, 825], "ζ = 1/2*": [63, 88, 95, 119, 125, 158, 159, 180, 208, 208, 219, 225, 235, 260, 262, 317, 321, 329, 334, 349, 401, 517, 620, 719, 787, 791, 843], "ζ = 1": [92, 94, 111, 120, 126, 137, 145, 175, 176, 199, 205, 216, 233, 247, 274, 285, 311, 328, 332, 349, 406, 522, 620, 725, 778, 786, 869]}}, "density_of_states": {"bin_width_cm-1": 50, "percent_of_modes": [1, 7, 10, 15, 15, 12, 10, 4, 4, 0, 4, 0, 4, 0, 4, 6, 5, 1]}, "mean_frequency_cm-1": 332, "mean_frequency_by_element_cm-1": {"Ca": 199, "Fe": 285, "N": 455}, "debye_temperature_of_the_mean_frequency_K": 637, "widest_gap_cm-1": 90, "branch_groups": [{"branches": 20, "range_cm-1": [0, 376], "kinetic_energy_percent": {"Ca": 44, "N": 31, "Fe": 25}}, {"branches": 1, "range_cm-1": [400, 436], "kinetic_energy_percent": {"N": 87}}, {"branches": 1, "range_cm-1": [517, 525], "kinetic_energy_percent": {"N": 80, "Fe": 20}}, {"branches": 1, "range_cm-1": [614, 621], "kinetic_energy_percent": {"N": 80, "Fe": 19}}, {"branches": 1, "range_cm-1": [711, 739], "kinetic_energy_percent": {"N": 90}}, {"branches": 3, "range_cm-1": [771, 869], "kinetic_energy_percent": {"N": 82, "Fe": 17}}], "zero_point_energy_meV_per_atom": 61.7, "vibrational_free_energy_meV_per_atom": {"50 K": 62, "100 K": 60, "200 K": 49, "298 K": 30, "600 K": -64, "1000 K": -245}, "vibrational_entropy_J_per_K_mol_atoms": {"50 K": 1.5, "100 K": 5.7, "200 K": 14.7, "298 K": 21.9, "600 K": 37.1, "1000 K": 49.3}, "isochoric_heat_capacity_J_per_K_mol_atoms": {"50 K": 3.3, "100 K": 9.4, "200 K": 16.4, "298 K": 19.7, "600 K": 23.2, "1000 K": 24.3}, "isochoric_specific_heat_at_298_K_J_per_g_K": 0.616, "mean_on_site_force_constant_N_per_m": {"Ca": 107, "Fe": 414, "N": 218}, "rms_displacement_along_one_axis_at_298_K_Å": {"Ca": 0.099, "Fe": 0.083, "N": 0.105}, "rms_displacement_along_one_axis_at_0_K_Å": {"Ca": 0.051, "Fe": 0.042, "N": 0.063}, "rms_displacement_by_axis_at_298_K_Å": {"Ca": {"a": 0.084, "b": 0.087, "c": 0.123}, "Fe": {"a": 0.096, "b": 0.073, "c": 0.08}, "N": {"a": 0.125, "b": 0.083, "c": 0.103}}}, "structure": {"cell": {"a": 4.822, "b": 10.27, "c": 5.906}, "sites": [["Ca", "2a", 0, 0, 0], ["Ca", "4d", 0, 0.3124, 0.2837], ["Fe", "4d", 0, 0.3846, 0.806], ["N", "2b", 0, 0.5, 0.0287], ["N", "2b", 0, 0.5, 0.5681], ["N", "4d", 0, 0.2211, 0.87]], "relaxed_in": "r²SCAN", "starting_structure": "a calculated one from the Materials Project"}, "ground_state": {"method": "r²SCAN", "program": "dft", "energy_above_hull_meV_per_atom": 88, "magnetic_order": "antiferromagnetic"}, "notes_on_the_results": {"notes": ["For the interpolation, each force constant, apart from the dipoles' part, which is summed by Ewald's method, is shared among its pair's periodic images, with weights that fall as the seventh power of their distance, and the shares are then adjusted to meet Born and Huang's conditions of rotational invariance and zero stress. That leaves the modes at the superlattice's own wavevectors as they were calculated.", "The zone's boundary is listed only where a wave doubles the cell. The softest mode there has 58% of its kinetic energy on Ca, 25% on Fe and 17% on N. Ca moves furthest.", "The forces are those of its calculated antiferromagnetic order at 0 K.", "The dispersion's lines are in the reciprocal axes of the conventional cell, and run from Γ up to the wave that doubles the primitive cell. A point with * is interpolated, which is least sure for the lowest branches, and can make a real mode imaginary, or an imaginary one real. At ζ = 0 the longitudinal modes have their shift for that direction. On a superlattice under 10 Å across, a low mode with * can be off by half or more, as one was in our test of HfVGe. The moments make some equivalent directions unlike. Each line is only one of those, and its indices don't say which.", "The remaining notes are on the crystal's structure and ground state.", "Without a U, the gap in r²SCAN of a compound with moments on an open d shell can be several times too narrow."]}, "run_times": {"this_property": ["r²SCAN single point, 130 runs (spin-polarised): from 26 s (18 atoms, 192 k-points) to 3.2 min (36 atoms, 96 k-points) on 16 vCPUs, summing to 3.7 h.", "PBEsol+U single point, 4 runs (18 atoms, spin-polarised): from 12 s (18 k-points, light settings) to 17 s (32 k-points) on 4 vCPUs (AMD EPYC), summing to 57 s.", "PBEsol+U single point (18 atoms, 128 k-points, spin-polarised): 22 s on 16 vCPUs (AMD EPYC).", "PBEsol+U search for the lowest filling of the orbitals, 2 runs (18 atoms, 8 k-points, spin-polarised, light settings): 12 to 14 s each on 4 vCPUs (AMD EPYC).", "PBEsol+U relaxation (18 atoms, 63 k-points, spin-polarised, 5 steps): 19 s on 16 vCPUs (AMD EPYC).", "PBEsol+U single point with band energies, 2 runs (18 atoms, 128 k-points, spin-polarised): 22 s (bands at 16 k-points) and 47 s (bands at 147 k-points) on 16 vCPUs (AMD EPYC).", "PBEsol+U DFPT permittivity and Born charges with their ground state (18 atoms, 128 k-points, further k-points of its own for the field's response, spin-polarised): 84 s on 16 vCPUs (AMD EPYC).", "phonopy, phonon spectrum and thermal properties from given force constants (9 atoms): 3 s on 4 vCPUs (AMD EPYC).", "phonopy, phonon spectrum and thermal properties from given force constants (9 atoms): 36 s on 1 vCPU (Intel Xeon).", "phonopy, phonon density of states from given force constants (9 atoms): 15 s on 1 vCPU (Intel Xeon).", "phonopy, phonon dispersion from given force constants (9 atoms): 1 s on 1 vCPU (Intel Xeon).", "Together these used 60 vCPU-hours."]}}